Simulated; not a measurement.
{"formula": "Sr3Sc2O6", "space_group": "I4/mmm", "property": "spin–orbit splittings at the band edges", "method": {"name": "r²SCAN with spin–orbit coupling", "program": "dft", "known_error": "In our tests on 11 semiconductors with no atom heavier than tellurium, r²SCAN's split-off energies were typically 5% under the measured ones (in Carrier and Wei, arXiv:cond-mat/0403409), while its gaps are usually too narrow, and its spin splittings have had only one test against measurement (Sakano et al., arXiv:1205.3005)."}, "notes": ["The bands, and so the gap, were made self-consistent with spin–orbit coupling, with no atom moved.", "The crystal has an inversion, which with time reversal keeps every level twofold, so no band's spins are split.", "Coordinates of k are in the reciprocal axes of the conventional cell.", "The remaining notes are on the crystal's structure and ground state.", "The gap in r²SCAN is typically 20 to 30% too narrow, by our tests."], "values": {"r²SCAN_gap_without_the_coupling_eV": 3.03, "r²SCAN_gap_with_the_coupling_eV": 3.03, "valence_top_at": "zone-boundary point k = (0.5, 0.5, 0)", "conduction_bottom_at": "zone-boundary point k = (0.5, 0.5, 0)", "valence_spin_splitting_meV": 0, "valence_spin_splitting_coefficient_α_eV_Å": 0, "conduction_spin_splitting_meV": 0, "conduction_spin_splitting_coefficient_α_eV_Å": 0}, "structure": {"cell": {"a": 4.056, "c": 20.066}, "sites": [["Sr", "2a", 0, 0, 0], ["Sr", "4e", 0, 0, 0.1811], ["Sc", "4e", 0, 0, 0.3986], ["O", "4e", 0, 0, 0.3013], ["O", "8g", 0, 0.5, 0.0826]], "relaxed_in": "r²SCAN", "starting_structure": "a calculated one, made by putting other elements into a structure from the Materials Project or the Crystallography Open Database and relaxing it with the learned potential PET-OMat"}, "ground_state": {"method": "r²SCAN", "program": "dft", "energy_above_hull_meV_per_atom": 35, "magnetic_order": "none"}, "notes_on_the_results": {"notes": ["Without the coupling, neither edge is a threefold level that lies clear of the other bands, so no split-off energy is given."]}, "run_times": {"this_property": ["r²SCAN+SOC single point with band energies (11 atoms, 64 k-points, with a search for the band edges over many further k-points): 10 s on 16 vCPUs (AMD EPYC)."]}}